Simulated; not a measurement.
{"formula": "YFeIrO6", "space_group": "P-31c", "property": "magnetic ground state among collinear orders", "method": {"name": "r²SCAN+U (U = 2.5 eV on Fe)", "program": "dft", "known_error": "On oxides and halides with a U in our tests, it told rightly whether a magnet has a net moment or is an antiferromagnet in 158 of 184, missed measured ordered moments by 0.3 μB on average, and gave an order to 10 of 11 that really have none. Its competing phases and elements may have used one too. Put on one zero, their energies agreed within 0.13 meV per atom in nine of ten, but about one magnetic run in fifty ended in another state."}, "notes": ["The moments are spins alone, and a site's is that within a sphere whose radius is about 0.4 of its atom's shortest bond. That holds only a third to three quarters of a 4d or 5d ion's spin.", "The values with spin–orbit coupling rest on a further run, with no atom moved and the spins started along c. All the others leave it out.", "The magnetic orders were compared without spin–orbit coupling, which is strong on Ir, and can change which is lowest."], "caution": "Some of these results are doubtful; see the notes after them.", "values": {"magnetic_order": "ferrimagnetic", "kind_of_order_is_decided_in_this_method": true, "net_moment_μB_per_formula_unit": 2.0, "magnetisation_T": 0.22, "site_moments_μB": {"Fe": 3.99, "Ir": -1.0, "O": -0.13}, "with_spin_orbit": {"sizes_of_spin_moments_μB": {"Fe": 3.99, "Ir": 0.93}, "net_spin_moment_μB_per_formula_unit": 2.18}, "without_it_on_the_same_k_points": {"sizes_of_spin_moments_μB": {"Fe": 3.99, "Ir": 1.0}, "net_spin_moment_μB_per_formula_unit": 2.0}, "list_of_orders": [{"order": "the ground state's order (spins opposed in all of the Fe–Ir pairs at 3.75 Å, none of the Fe–Fe pairs at 4.29 Å and none of the Ir–Ir pairs at 5.27 Å)", "energy_meV_per_magnetic_atom": -110}, {"order": "spins opposed in 2/3 of the Fe–Ir pairs at 3.75 Å, none of the Fe–Fe pairs at 4.29 Å and 2/3 of the Ir–Ir pairs at 5.27 Å", "energy_meV_per_magnetic_atom": -106}, {"order": "spins opposed in half of the Fe–Ir pairs at 3.75 Å, all of the Fe–Fe pairs at 4.29 Å and all of the Ir–Ir pairs at 5.27 Å", "energy_meV_per_magnetic_atom": -96}, {"order": "parallel spins", "energy_meV_per_magnetic_atom": 0}]}, "structure": {"cell": {"a": 5.292, "c": 8.571}, "sites": [["Y", "2c", "1/3", "2/3", 0.25], ["Fe", "2b", 0, 0, 0], ["Ir", "2d", "2/3", "1/3", 0.25], ["O", "12i", 0.0434, 0.353, 0.6228]], "relaxed_in": "r²SCAN+U (U = 2.5 eV on Fe)", "starting_structure": "a calculated one from the Alexandria database"}, "ground_state": {"method": "r²SCAN+U", "program": "dft", "energy_above_hull_meV_per_atom": 168}, "notes_on_the_results": {"notes": ["By their coarse meshes of k-points, the list's energies can be several meV off.", "Spins are opposed in all of the Fe–Ir pairs at 3.73 Å and in none of the Fe–Fe pairs at 4.29 Å.", "This is the lowest state found from 14 collinear starts. The list's distances and energies, per Fe or Ir atom, are from rougher runs with fewer k-points, on the structure relaxed from parallel spins. With the two compared states relaxed and with the full k-points, this state lies 115 meV per Fe or Ir atom below parallel spins. The list leaves out further states, from −92 up.", "The electrons with a U may settle in several states, and this is the lowest that a search found in this cell.", "The crystal has moments on Ir, which has no U, and in our tests on such compounds so narrow a gap in r²SCAN+U was typically a seventh of HSE06's."]}}